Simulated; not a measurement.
{"what": "The least recoil energy that knocks SiF₃ off a surface, as in sputtering and in the ion step of plasma atomic layer etching", "surface": "Si(100)-(2×1), with one H on each dimer atom, then modified (added HF: 4 in the cell, or 3.4 per nm²)", "kick": "It's given to the group SiF₃, led by its Si, along the outward normal. All its atoms get the same velocity, whereas a real collision usually hits one. Of a recoil of the Si alone, only 33% would be the motion of the group as a whole, so its threshold could be quite different.", "series": "Other records change the material, its ending, the modifier, its coverage, the kicked atoms or the angle.", "method": "Born–Oppenheimer molecular dynamics in plane-wave PAW DFT, with r²SCAN in VASP, a cutoff of 400 eV and no dipole correction. It has a shifted 2×2 mesh, Gaussian smearing of 0.08 eV, whose free energy it follows, and the PAW files F, H and Si.", "search": "The kicked atoms are given one common velocity, and the rest start still, at 0 K. Velocity Verlet moves them on VASP's forces, with no thermostat and a time step that keeps each move under about 0.1 Å. As bonds stretch, the electrons are solved again from spin-polarised starts, and a lower state is taken. A trial near the threshold then goes back to about where that state became the lower. The energy that it still gains is added to the outward motion of the kicked atoms and their ligands. A trial ends once the leading atom has turned back, or has come clear, with whatever it carries, by 2.5 Å more than the covalent radii's sum and at least 4 Å, or by 0.8 Å less once it's over the whole slab and pulled by under 0.2 eV/Å. One that does neither in 1.6 ps or 700 steps, or that nears the slab's next image, counts as not leaving. One that is clear counts as leaving if it has energy to spare. That is its kinetic energy along the normal, less the binding that remains and the numerical drift of the total energy, of which a hot molecule, or one with atoms that weren't kicked, is charged only its rise's share. The binding comes from the slab and the fragment calculated apart, each neutral and as it stands. Kicks are tried until one that takes it off and one that doesn't lie within 6%. That assumes that a stronger kick never does less, which can fail where the atom runs into others or can take them with it. Where that seemed likely, a weaker kick was tried too.", "limits": "This is one site and one direction, and counts only the first flight. What leaves is taken to be neutral, and the electrons stay in their lowest state that was found. Their total spin is free to change, which a real flight may be too quick for, and would then cost more. There are no vibrations, which would spread the threshold, and no spin–orbit coupling, which would lower it for a heavy open-shell atom. It isn't the ion energy at which sputtering begins, since an ion passes on only part of its energy, and that has to be turned outwards.", "check_against_measurements": "Three thresholds in r²SCAN were checked against electron-beam damage. A threshold's largest part is the energy to free an atom, which was checked by 24 elements' cohesive energies, without zero-point or spin–orbit terms. In r²SCAN those are a mean of 0.36 eV (6%) off, and the differences between elements 0.51 eV (25%), of which 94% have the right sign. The three thresholds meet the marks that were set beforehand, but those differences miss theirs, of 20%, so a comparison between elemental solids is rough. Si's own cohesive energy is 4.67 eV, 0.2% over its sublimation enthalpy at 298 K (CODATA, 1989). Its bonds to other elements weren't checked.", "slab": "F₄H₂₈Si₅₆, over 118 Å². The slab was cut from the bulk crystal, with 7 atomic layers and an H-capped back. The lowest 2 layers and their H are held. Of the surface before its modification: This is the flat monohydride, whereas a wafer that was last cleaned in HF is rougher and richer in H. The modified layer is the lowest, in r²SCAN+rVV10 in our DFT code, of those that learned potentials proposed after 9,176 trial structures. A plasma leaves a layer that is less ordered, and often thicker. Its lattice is r²SCAN+rVV10's, from our DFT code. Its free atoms were relaxed in r²SCAN in VASP, to a largest force of 0.03 eV/Å.", "threshold_in_r²SCAN": {"eV": 4.65, "between_eV": [4.527, 4.776], "found": "as the middle of those two kicks, to within 2.7%", "the_Si_leaves_just_above_it_as": "SiF₃", "ratio_to_the_frozen_removal_energy": 1.45}, "the_kicked_atoms": {"about": "In r²SCAN, before the kick. Bonds are judged by distance, up to 1.25 times the covalent radii's sum, but none is counted between a compound's cations, and only one for an H on a non-metal. Bader's charges scatter by about 0.1 e between like atoms, and divide a bond between the host's own atoms unreliably.", "kicked_mass_Da": 85.1, "depth_of_the_Si_under_the_highest_atom_Å": 1.08, "bonds_to_the_rest_Å": {"Si–Si": [2.33]}, "bonds_within_the_group_Å": {"Si–F": [1.59, 1.59, 1.59]}, "Bader_charges_e": {"the_kicked_Si": 2.15, "the_whole_group": -0.36, "mean_of_the_atoms_that_hold_it": {"Si": 0.84}}, "the_slab's_gap_on_these_k_points_eV": 1.89}, "frozen_removal_energy": {"about": "The energy to take the kicked atoms far away with every atom frozen, theirs and the slab's, as single points on the r²SCAN structure. The slab and the free atoms are each neutral, and each the lowest that a few starting spins led to. The other methods start from r²SCAN's electronic states, and only rVV10 has long-range dispersion. Nothing relaxes, so it's more than a desorption energy.", "eV": {"r²SCAN": 3.2, "r²SCAN+rVV10": 3.37, "PBEsol": 3.27, "RPBE": 2.79, "HSE06": 3.18}, "the_methods": "agree that it costs energy", "spread_eV": 0.58, "spread_%_of_r²SCAN's": 18.0, "moments_in_r²SCAN_μB": {"free SiF₃": 1, "the slab that is left": 1.0}}, "trials_in_r²SCAN": [{"kick_eV": 4.527, "outcome": "the Si turned back", "after_fs": 291, "steps_calculated": 196, "highest_rise_of_the_group's_centre_Å": 2.37, "gained_by_changes_of_spin_state_eV": 0.03, "drift_of_the_total_energy_%_of_the_kick": 0.9}, {"kick_eV": 4.776, "outcome": "SiF₃ leaves", "after_fs": 159, "steps_calculated": 106, "highest_rise_of_the_group's_centre_Å": 2.65, "kinetic_energy_along_the_normal_eV": 0.14, "binding_that_remains_eV": 0.11, "spare_eV": 0.02, "gained_by_changes_of_spin_state_eV": 0.01, "drift_of_the_total_energy_%_of_the_kick": 0.3}], "the_slowest_flight_that_left": {"about": "In r²SCAN, after the kick of 4.776 eV. The rise, the kinetic energy and the pull are along the normal, for the centre of mass of the kicked atoms with any ligands that hung on them, less any that have broken away. Their moment is that within the PAW spheres, which hold only part of it.", "columns": ["fs", "rise_Å", "kinetic_energy_eV", "the_cell's_potential_energy_eV", "pull_back_eV_per_Å", "moment_μB"], "rows": [[16.3, 0.52, 4.03, 0.66, 2.11, 0.0], [34.3, 1.02, 2.91, 1.53, 2.26, 0.0], [55.3, 1.51, 1.85, 2.42, 2.08, 0.0], [85.3, 2.02, 0.83, 3.49, 1.87, 0.0], [134.8, 2.5, 0.21, 4.13, 0.58, 0.4]], "hardest_pull_eV_per_Å": 2.31, "at_a_rise_of_Å": 0.86, "as_SiF₃_comes_clear": {"angle_from_the_normal_deg": 21, "kinetic_energy_of_its_sideways_motion_eV": 0.02, "kinetic_energy_of_its_rotation_and_vibration_eV": 0.12, "kinetic_energy_of_the_slab_eV": 0.67, "largest_move_of_an_atom_of_the_slab_Å": 0.96}}, "tests_of_the_method": {"The frozen removal energy in r²SCAN on a Γ-centred 3×3 mesh": {"eV": 3.2, "difference_eV": 0.01, "difference_%": 0.2}}, "structure": {"about": "In Å, with atoms counted from 0.", "cell": [[10.872, 0.0, 0.0], [0.0, 10.872, 0.0], [0.0, 0.0, 26.2]], "symbols": ["Si", "Si", "Si", "Si", "Si", "Si", "Si", "Si", "Si", "Si", "Si", "Si", "Si", "Si", "Si", "Si", "H", "H", "H", "H", "H", "H", "H", "H", "H", "H", "H", "H", "H", "H", "H", "H", "Si", "Si", "Si", "Si", "Si", "Si", "Si", "Si", "Si", "Si", "Si", "Si", "Si", "Si", "Si", "Si", "Si", "Si", "Si", "Si", "Si", "Si", "Si", "Si", "Si", "Si", "Si", "Si", "Si", "Si", "Si", "Si", "Si", "Si", "Si", "Si", "Si", "Si", "Si", "H", "H", "H", "H", "H", "H", "F", "F", "H", "H", "F", "H", "F", "H", "Si", "H", "H"], "positions": [[5.436, 5.436, 2.928], [8.154, 8.154, 2.928], [5.436, 0.0, 2.928], [8.154, 2.718, 2.928], [0.0, 5.436, 2.928], [2.718, 8.154, 2.928], [0.0, 0.0, 2.928], [2.718, 2.718, 2.928], [9.513, 6.795, 4.287], [1.359, 9.513, 4.287], [9.513, 1.359, 4.287], [1.359, 4.077, 4.287], [4.077, 6.795, 4.287], [6.795, 9.513, 4.287], [4.077, 1.359, 4.287], [6.795, 4.077, 4.287], [4.63, 4.63, 2.006], [6.242, 6.242, 2.006], [7.348, 7.348, 2.006], [8.959, 8.959, 2.006], [4.632, 10.068, 2.0], [6.239, 0.804, 2.0], [7.35, 1.914, 2.0], [8.957, 3.522, 2.0], [0.804, 6.239, 2.0], [10.068, 4.632, 2.0], [3.522, 8.957, 2.0], [1.914, 7.35, 2.0], [0.806, 0.806, 2.006], [10.066, 10.066, 2.006], [1.912, 1.912, 2.006], [3.524, 3.524, 2.006], [8.156, 5.427, 5.64], [0.013, 8.154, 5.644], [8.156, 0.013, 5.645], [10.876, 2.713, 5.641], [2.692, 5.448, 5.64], [5.44, 8.152, 5.631], [2.726, 10.87, 5.65], [5.438, 2.701, 5.643], [1.349, 6.802, 7.04], [4.099, 9.509, 7.001], [1.364, 1.364, 7.007], [4.035, 4.052, 6.952], [6.791, 6.79, 6.981], [9.546, 9.543, 6.981], [6.8, 1.357, 7.031], [9.512, 4.062, 7.002], [-0.043, 5.432, 8.382], [2.752, 8.164, 8.377], [0.015, 0.025, 8.385], [2.703, 2.731, 8.373], [5.377, 5.405, 8.273], [8.177, 8.183, 8.289], [5.447, -0.019, 8.394], [8.144, 2.74, 8.397], [4.118, 6.764, 9.707], [6.823, 9.449, 9.729], [4.091, 1.385, 9.708], [6.73, 4.135, 9.687], [9.38, 6.754, 9.698], [1.457, 9.591, 9.716], [9.504, 1.367, 9.758], [1.331, 4.082, 9.734], [2.571, 5.596, 11.028], [5.919, 7.641, 10.946], [2.907, -0.068, 11.073], [5.583, 2.606, 11.002], [7.589, 5.91, 10.939], [7.715, 11.175, 13.184], [8.409, 10.586, 11.037], [1.639, 6.581, 11.64], [9.473, 9.579, 11.322], [7.965, 5.544, 12.331], [6.642, 1.613, 11.329], [3.874, -1.029, 11.671], [5.038, 3.119, 12.278], [8.055, 12.685, 13.543], [8.466, 10.285, 14.266], [2.193, 0.619, 12.177], [0.664, -2.118, 10.644], [6.167, 10.955, 13.476], [10.209, 7.518, 10.656], [3.287, 4.841, 12.266], [5.557, 8.006, 12.343], [-0.141, 2.855, 11.088], [0.554, 2.174, 12.207], [9.767, 3.83, 11.669]], "held_atoms": [0, 1, 2, 3, 4, 5, 6, 7, 8, 9, 10, 11, 12, 13, 14, 15, 16, 17, 18, 19, 20, 21, 22, 23, 24, 25, 26, 27, 28, 29, 30, 31], "kicked_atoms": [69, 77, 78, 81], "direction_of_the_kick": [0, 0, 1], "moves_of_over_0.2_Å_by_the_end_of_the_trial_at_4.776_eV": {"Si 44": [0.04, 0.1, 0.18], "Si 50": [-0.09, 0.01, 0.26], "Si 53": [-0.02, 0.12, 0.29], "Si 54": [0.07, -0.02, 0.22], "Si 55": [0.02, -0.08, 0.23], "Si 57": [-0.02, 0.04, 0.4], "Si 62": [-0.01, 0.0, 0.38], "Si 65": [-0.06, -0.09, 0.18], "Si 67": [-0.12, 0.09, 0.14], "Si 69": [0.12, -0.05, 2.67], "Si 70": [-0.14, 0.15, 0.46], "H 72": [-0.27, 0.24, 0.89], "H 74": [-0.19, 0.14, 0.43], "H 76": [-0.29, 0.25, -0.02], "F 77": [0.26, -0.21, 3.0], "F 78": [0.41, -0.35, 1.9], "F 81": [0.24, -0.15, 3.01], "H 82": [0.01, -0.07, 0.2], "F 83": [-0.16, 0.15, 0.11], "H 84": [-0.11, -0.24, 0.19], "Si 85": [0.07, 0.11, 0.2], "H 86": [0.13, 0.2, 0.21], "H 87": [0.1, 0.16, 0.17]}}, "run_times": ["r²SCAN relaxation in VASP (88 atoms): 451 s on 32 vCPUs (Intel Xeon).", "single point in VASP (r²SCAN), 5 runs (84 to 88 atoms): 68 to 541 s each on 32 vCPUs (AMD EPYC, Intel Xeon).", "single points of a free atom or molecule in VASP, in several spin states (r²SCAN), 2 runs (4 atoms): 70 to 80 s each on 16 vCPUs (AMD EPYC, Intel Xeon).", "a leg of a r²SCAN trajectory in VASP, 5 runs (88 atoms): 817 to 4,669 s each on 32 vCPUs (AMD EPYC, Intel Xeon).", "single points in VASP (r²SCAN, r²SCAN+rVV10, PBEsol, RPBE), 2 runs (84 to 88 atoms): 158 to 192 s each on 32 vCPUs (AMD EPYC).", "single points of a free atom or molecule in VASP, in several spin states (r²SCAN, r²SCAN+rVV10, PBEsol, RPBE) (4 atoms): 93 s on 16 vCPUs (AMD EPYC).", "r²SCAN single point in VASP, with Bader's charges by critic2 (88 atoms): 138 s on 32 vCPUs (Intel Xeon).", "single points in VASP (r²SCAN, HSE06), 2 runs (84 to 88 atoms): 690 to 1,297 s each on 32 vCPUs (AMD EPYC, Intel Xeon).", "single points of a free atom or molecule in VASP, in several spin states (r²SCAN, HSE06) (4 atoms): 79 s on 16 vCPUs (AMD EPYC)."]}